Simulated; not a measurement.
{"formula": "CoF2", "space_group": "P4_2/mnm", "property": "Bader charges", "method": {"name": "r²SCAN+U (U = 2.3 eV on Co), with Bader's analysis of the density", "program": "our DFT code", "known_error": "In our tests on over 100 crystals, our DFT code's and VASP's mean charges of an element differed by 0.01 e in the median, and by about 0.3 e at most, in perchlorates, where our DFT code's match a calculation with all the electrons."}, "notes": ["A Bader charge is not an oxidation state: in a salt it's usually smaller, and in an alloy it also counts how the atoms share the space.", "Our own script averages the atoms' charges, and gives any maximum of the density on a bond between two like atoms of a non-metal or metalloid to those atoms.", "The remaining notes are on the crystal's structure and ground state.", "In our tests on five chlorides and bromides, the gap in r²SCAN with a U was up to 1.5 eV too narrow. We have tested no fluoride, whose gap may be several eV too narrow.", "r²SCAN+U can choose the wrong magnetic order, or give one to a crystal that really has none."], "values": {"mean_charges_e": {"Co": 1.56, "F": -0.78}, "mean_basin_volumes_Å3": {"Co": 9.3, "F": 12.9}}, "structure": {"cell": {"a": 4.69, "c": 3.189}, "sites": [["Co", "2a", 0, 0, 0], ["F", "4f", 0.3043, 0.3043, 0]], "relaxed_in": "r²SCAN+U (U = 2.3 eV on Co)", "starting_structure": "a calculated one from the Open Quantum Materials Database"}, "ground_state": {"method": "r²SCAN+U", "program": "our DFT code", "energy_above_hull_meV_per_atom": 0, "magnetic_order": "antiferromagnetic"}, "notes_on_the_results": {"notes": ["The remaining notes are on the crystal's structure and ground state.", "The crystal's relaxation began in space group Pnnm with 6 atoms in the primitive cell, and ended within 0.03 Å of the higher symmetry of space group P4_2/mnm."]}, "run_times": {"this_property": ["Our DFT code, r²SCAN+U single point with Bader charges (6 atoms, 540 k-points, spin-polarised): 15 s on 4 vCPUs (AMD EPYC)."]}}